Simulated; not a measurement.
{"formula": "Ba2TmRuO6", "space_group": "Fm-3m", "property": "Mössbauer parameters", "of": {"nucleus": "99Ru"}, "method": {"name": "r²SCAN", "program": "our DFT code", "known_error": "In our tests its isomer shifts missed 11 measured ones by 0.06 mm/s on average, of a range of 1.9."}, "notes": ["The parameters are for atoms at rest. Velocities are for the γ ray of 89.4 keV.", "The hyperfine field rests on the calculated magnetic order, leaves out its orbital and dipolar parts, which can be as large, and isn't given as a value. In our tests on two oxides, with parallel spins, it was 0.9 and 2.9 times the measured one.", "The remaining notes are on the crystal's structure and ground state.", "Tm is calculated as trivalent, with its 4f electrons held in the core, so their moment and levels are left out. Its PAW file is pslibrary's, regenerated with an added f projector that was set by agreement with VASP.", "Tm's empty 4f level may really lie below the conduction band, and narrow the gap.", "r²SCAN can choose the wrong magnetic order, or give one to a crystal that really has none."], "caution": "The crystal's structure or ground state is in some doubt; see the notes after the results.", "values": {"sites": {"Ru": {"isomer_shift_mm_per_s": 0.07, "quadrupole_coupling_mm_per_s": 0, "contact_hyperfine_field_T": null}}}, "structure": {"cell": {"a": 8.291}, "sites": [["Ba", "8c", 0.25, 0.25, 0.25], ["Tm", "4a", 0, 0, 0], ["Ru", "4b", 0.5, 0.5, 0.5], ["O", "24e", 0.2637, 0, 0]], "relaxed_in": "r²SCAN", "starting_structure": "a calculated one from the Materials Project"}, "ground_state": {"method": "r²SCAN", "program": "our DFT code", "energy_above_hull_meV_per_atom": 0, "magnetic_order_without_4f_moments": "antiferromagnetic"}, "notes_on_the_results": {"notes": ["At Ru the calculation gives a contact hyperfine field of size 49.1 T.", "By Löwdin's projections, Ru's d orbitals hold 5.94 electrons. These counts move charge from anions to cations, so they compare only between sites with like neighbours, and to about 0.03 electron.", "The isomer shift is against Ru metal, from the density at the nucleus by a straight line that is fitted to the measured shifts of 11 sites. Four of those are complex ions, which we calculated in salts of our own choice. Any hyperfine field from the 4f moments of Tm is left out.", "The remaining notes are on the crystal's structure and ground state.", "Without a U, the gap in r²SCAN of a compound with moments on an open d shell can be several times too narrow.", "The ground state leaves out spin–orbit coupling, which is strong on Ru, and can change or remove the moments, and with them the order and any gap."]}, "run_times": {"this_property": ["Our DFT code, r²SCAN single point with electric field gradients (20 atoms, 150 k-points, spin-polarised): 13 s on 16 vCPUs (AMD EPYC).", "Our DFT code, r²SCAN single point (20 atoms, 150 k-points, spin-polarised): 21 s on 16 vCPUs (AMD EPYC).", "Together these used 9.1 vCPU-minutes."]}}